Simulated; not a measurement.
{"formula": "MgZnSe2", "space_group": "Pmn2_1", "property": "point defect", "of": {"defect": "interstitial Se"}, "method": {"name": "HSE06 supercell at one k-point, with the atoms held where r²SCAN+rVV10 left them after a search in PBEsol, and corrected for its size", "program": "VASP 6.6.1, with our DFT code for the band gap and the permittivities, and pydefect 0.10.1 for the correction", "known_error": "This sort of defect wasn't checked systematically, but donors' levels deeper than 0.1 eV were 0.3 eV from measured ones on average, and anion vacancies' 0.5 eV; it binds localised holes less deeply than our study in r²SCAN, by up to 2 eV in the widest gaps."}, "notes": ["Charges from +4 to −2 were calculated, in a supercell of 48 atoms whose images lie 10.0 Å apart. There, at one mean-value k-point, away from Γ, VASP relaxed 25 defect structures with PBEsol, and then, with r²SCAN+rVV10, the best at each charge that the defect held. A relaxation stops, often at its first step in the second functional, once it is predicted to gain under 4 meV more in the first or 8 meV in the second, and that gain is counted. One that runs out of steps may have up to 50 meV left. The size correction (after Kumagai and Oba) uses a static permittivity of 7.8 to 8.0 by axis.", "Each charge's spin was chosen at a k-point that splits degenerate levels, and in PBEsol unless another came close there, so a higher one may be the true one. Only its likeliest places were calculated, so a lower one may have been missed. Only the nearest neighbours are listed, so longer bonds may be left out.", "The remaining notes are on the crystal's structure and ground state.", "The gap in r²SCAN+rVV10 is typically 20 to 30% too narrow, by our tests."], "caution": "Some of these results are doubtful; see the notes after them.", "structure": {"cell": {"a": 4.08, "b": 8.203, "c": 5.783}, "sites": [["Mg", "2a", 0, 0.1315, 0], ["Zn", "2a", 0, 0.6188, 0.004], ["Se", "2a", 0, 0.3832, 0.264], ["Se", "2a", 0, 0.8679, 0.2374]], "relaxed_in": "r²SCAN+rVV10", "starting_structure": "a calculated one from the Alexandria database"}, "values": {"host_band_gap_eV": 2.98, "stable_charges": [1, 0], "transition_levels": [{"charges": "+1/0", "above_valence_band_eV": 0.39, "below_conduction_band_eV": 2.59}]}, "ground_state": {"method": "r²SCAN+rVV10", "program": "our DFT code", "energy_above_hull_meV_per_atom": 25, "magnetic_order": "none"}, "notes_on_the_results": {"notes": ["VASP then ran HSE06 on five of the defect's structures and on the perfect cell, with the atoms held. Those are the states that were stable in r²SCAN or might become so, and the hybrid hasn't tested any other charge. The valence-band top is the perfect cell's highest level, moved by r²SCAN's step from its k-point to the true top, and the gap of 3.0 eV is HSE06's by our DFT code.", "As the Fermi level rises through the gap, the defect's charge goes from +1 to 0. (+1/0) lies 0.39 eV above the valence-band top and 2.59 eV below the conduction-band bottom. No negative state was found to be stable in the gap (though the crossing (0/−2) lies only 0.05 eV inside the conduction band).", "Counting from the valence-band top, the study from r²SCAN+rVV10's energies, in the same gap, has (+1/0) at 0.46 eV; (0/−1) at 2.88 eV. That study's energy at a charge of −1 isn't plain r²SCAN's, whose self-interaction tends to spread a carrier. The trapped hole's energy is taken from its orbital, as calculated in the same structure without that carrier.", "At a charge of 0, it has 1 Zn at 2.38 Å, 1 Se at 2.38 Å and 2 Mg at 2.65 to 2.71 Å, and one Se atom has moved 1.3 Å away from it. At a charge of +1, with one unpaired electron and 68% of the atoms' spin on two Se, it has 1 Se at 2.31 Å, 2 Zn at 2.47 to 2.61 Å and 1 Mg at 2.71 Å, and one Se atom has moved 1.3 Å away from it.", "With self-interaction taken out, the study in r²SCAN traps a hole 3.00 eV from the valence-band top, at a charge of −1. Methods can differ by half an eV or more on such a carrier, even on one structure.", "HSE06 often makes so wide a gap too narrow, by a few tenths of an eV or, in the widest, by over 2 eV, so levels may lie further from one edge or both than is given, and one just inside the true gap may be missed.", "Another form of this crystal is 1 meV per atom lower, so this one may be unstable to a distortion that this supercell can't hold."]}, "run_times": {"this_property": ["Our DFT code, r²SCAN single point, 2 runs (8 atoms): 10 s (48 k-points) and 13 s (210 k-points) on 4 vCPUs.", "Our DFT code, r²SCAN single point with band energies, 3 runs (8 atoms): from 6 s (48 k-points, bands at 4 k-points) to 13 s (48 k-points, bands at 87 k-points) on 4 vCPUs (AMD EPYC), summing to 26 s.", "Our DFT code, HSE06 single point (8 atoms, 64 k-points): 44 s on 16 vCPUs (Intel Xeon).", "Our DFT code, r²SCAN DFPT Γ-point phonons, permittivity and Born charges with their ground state (8 atoms, 80 k-points, 350-point k-mesh for the density and further k-points of its own for the field's response): 2.2 min on 4 vCPUs (AMD EPYC 9R45).", "pydefect, finite-size charge corrections, 38 runs: 2 to 4 s each on 4 vCPUs, summing to 87 s.", "Its runs, timed or not, include those on the perfect crystal, and the semilocal search for the defect's structures."]}}